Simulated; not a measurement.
{"formula": "SrSF", "space_group": "Cmce", "property": "Bader charges", "method": {"name": "r²SCAN, with Bader's analysis of the density", "program": "our DFT code", "known_error": "In our tests on over 100 crystals, our DFT code's and VASP's mean charges of an element differed by 0.01 e in the median, and by about 0.3 e at most, in perchlorates, where our DFT code's match a calculation with all the electrons."}, "notes": ["A Bader charge is not an oxidation state: in a salt it's usually smaller, and in an alloy it also counts how the atoms share the space.", "Our own script averages the atoms' charges, and gives any maximum of the density on a bond between two like atoms of a non-metal or metalloid to those atoms.", "The remaining notes are on the crystal's structure and ground state.", "The gap in r²SCAN is typically 20 to 30% too narrow, by our tests."], "values": {"mean_charges_e": {"Sr": 1.64, "S": -0.77, "F": -0.87}, "mean_basin_volumes_Å3": {"Sr": 17.4, "S": 26.9, "F": 16.0}}, "structure": {"cell": {"a": 13.201, "b": 6.047, "c": 6.042}, "sites": [["Sr", "8d", 0.1489, 0, 0], ["S", "8f", 0, 0.1234, 0.3766], ["F", "8e", 0.25, 0.2573, 0.25]], "relaxed_in": "r²SCAN", "starting_structure": "a calculated one from the Alexandria database"}, "ground_state": {"method": "r²SCAN", "program": "our DFT code", "energy_above_hull_meV_per_atom": 13, "magnetic_order": "none"}, "run_times": {"this_property": ["Our DFT code, r²SCAN single point with Bader charges (12 atoms, 144 k-points): 13 s on 4 vCPUs (AMD EPYC)."]}}